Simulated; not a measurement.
{"formula": "Sr2AgP", "space_group": "R-3m", "property": "spin–orbit splittings at the band edges", "method": {"name": "r²SCAN with spin–orbit coupling", "program": "dft", "known_error": "In our tests on 11 semiconductors with no atom heavier than tellurium, r²SCAN's split-off energies were typically 5% under the measured ones (in Carrier and Wei, arXiv:cond-mat/0403409), while its gaps are usually too narrow, and its spin splittings have had only one test against measurement (Sakano et al., arXiv:1205.3005)."}, "notes": ["The bands, and so the gap, were made self-consistent with spin–orbit coupling, with no atom moved.", "The crystal has an inversion, which with time reversal keeps every level twofold, so no band's spins are split.", "Coordinates of k are in the reciprocal axes of the conventional cell."], "caution": "The crystal's structure or ground state is in some doubt; see the notes after the results.", "structure": {"cell": {"a": 4.49, "c": 22.198}, "sites": [["Sr", "6c", 0, 0, 0.2356], ["Ag", "3a", 0, 0, 0], ["P", "3b", 0, 0, 0.5]], "relaxed_in": "r²SCAN+rVV10", "starting_structure": "a calculated one from the Alexandria database"}, "values": {"r²SCAN_gap_without_the_coupling_eV": 0.74, "r²SCAN_gap_with_the_coupling_eV": 0.73, "valence_top_at": "zone-boundary point k = (0, 0, 1.5)", "conduction_bottom_at": "zone-boundary point k = (0.5, 0, 0.5)", "valence_spin_splitting_meV": 0, "valence_spin_splitting_coefficient_α_eV_Å": 0, "conduction_spin_splitting_meV": 0, "conduction_spin_splitting_coefficient_α_eV_Å": 0}, "ground_state": {"method": "r²SCAN+rVV10", "program": "dft", "energy_above_hull_meV_per_atom": 147, "magnetic_order": "none"}, "notes_on_the_results": {"notes": ["Without the coupling, neither edge is a threefold level that lies clear of the other bands, so no split-off energy is given.", "The remaining notes are on the crystal's structure and ground state.", "At its size, the gap in r²SCAN+rVV10 is typically 20 to 40% too narrow, by our tests, and can be under half the real one."]}, "run_times": {"this_property": ["r²SCAN single point, 2 runs (4 atoms): 4 s (64 k-points) and 5 s (338 k-points) on 4 vCPUs (AMD EPYC).", "r²SCAN single point with band energies, 3 runs (4 atoms, 196 k-points): from 6 s (bands at 8 k-points) to 9 s (bands at 99 k-points) on 4 vCPUs (AMD EPYC), summing to 22 s.", "r²SCAN+SOC single point with band energies (4 atoms, 108 k-points, with a search for the band edges over many further k-points): 6 s on 16 vCPUs (AMD EPYC).", "Together these used 3.7 vCPU-minutes."]}}